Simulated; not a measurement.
{"material": "amorphous SiO₂/largely crystalline HfO₂ with an oxide layer of 50% Ge and 50% Zr", "family": "dipole layers between amorphous silica and largely crystalline hafnia", "design": {"dopant": "Ge", "codopant": "Zr", "share": 50}, "added_cations_1e14_per_cm2": {"Ge": 3.63, "Zr": 3.63}, "method": "Learned potentials made this structure. NEP89 quenched the two films, and PET-MAD relaxed them, and then, with every mass set to 25 u, melted the middle of the stack at 5000 K, held it at 3200 K for 4.5 ps, cooled it to 1400 K in 9 ps and then to 100 K, and relaxed it. r²SCAN at 500 eV (PAW, Γ point, dipole correction) then relaxed it for up to 12 steps, towards 0.12 eV/Å. Atoms tagged 0 stayed where the potentials put them, and those tagged 2 moved as one body. The undoped stacks' and crystalline oxides' values were calculated beforehand in the DFT code, with the same PAW files. A threshold shift is the vacuum step of a blank, which is the same stack with a layer of HfO₂, less this stack's.", "check_against_measurements": "This method missed its check: for six elements, differences between mean shifts were 0.32 V off, where 0.25 was allowed and predicting no change gives 0.44. That supports a large change's direction, and not its size. The other quantities are unchecked. No measured shift was compared for Ge. No measured shift was compared for Zr.", "limits": "There is no silicon channel, gate metal or fixed charge, and the layer was put at the interface by hand. The potentials have no explicit long-range electrostatics. PET-MAD's energies favour large dipoles more than r²SCAN's do, so it probably exaggerates differences between layers. The slab's free faces can set its gap. The melt's height is fixed by an assumed volume for each oxide, which the added thickness mostly repeats.", "note": "This is one small glass. Its step scatters from glass to glass by 0.6 to 1.2 V, depending on the layer, so only the mean of many is a prediction. A state's shares are as the DFT code divides it among the atoms, and another division would give other shares.", "zero_of_the_shifts": "The blank only adds HfO₂ to HfO₂, which should shift nothing, yet its vacuum step lies 0.26 ± 0.05 V from that of the stack with no layer, for an unknown cause. So the zero of these shifts is unsure by about that much, and those from the blank were mostly more negative than the measured ones. This layer's mean shift is negative from the blank and positive from the stack with no layer, so the calculation doesn't show which way it moves a threshold.", "threshold_shift_of_all_cells_V": {"mean": -0.046, "standard_error": 0.062, "cells": 127, "mean_from_the_stack_with_no_layer": 0.218}, "r2SCAN": {"vacuum_step_hafnia_less_silica_eV": -1.36, "slab_gap_eV": 4.488, "highest_filled_state_shares": {"Si": 0.0, "O": 0.95, "Hf": 0.05, "Ge": 0.0, "Zr": 0.0}, "lowest_empty_state_shares": {"Si": 0.02, "O": 0.53, "Hf": 0.19, "Ge": 0.15, "Zr": 0.11}, "threshold_shift_V": -0.492, "largest_force_left_eV_per_angstrom": 0.113, "dopants": {"Ge": {"effective_coordination_number": 3.96, "oxygen_bond_angstrom": 1.748, "share_of_its_oxygens_on_Si": 0.29, "share_of_its_oxygens_on_Hf": 0.36}, "Zr": {"effective_coordination_number": 4.34, "oxygen_bond_angstrom": 2.007, "share_of_its_oxygens_on_Si": 0.25, "share_of_its_oxygens_on_Hf": 0.44}}, "Si_O_Si_bridges": 44, "oxygens_on_one_Si": 8, "O_O_bonds": 0}, "structure_from_the_learned_potentials": {"cell_angstrom": [10.5, 10.5, 29.0], "elements": "Si Si Si O O O O O Si O O O O O O O O O Si O Si O O O Si O O O O O Si O Si O O Si Si O Si Si Si O O O Si O O O Si O O Si O Si Si O O O O O O O O Si O O O Si Si O Si Si Hf O O Hf Hf O Hf O O O O O O Hf O Hf O Hf Hf O O Hf Hf O O O O Hf O O Hf O O O O Hf Hf Hf O Hf O O O O O Hf O O O O O Hf O Hf Hf O Hf O O O Hf O Hf O O O O O Hf O O O O Ge Zr Ge O O O Zr O O O Zr O O O O O O O Zr O Ge Ge O", "tags": "101000110010010110110100101010110101100011110110011011010001100101011000122122212221121222221212122211121121112211112121112121221111222221211121111111111111111111111111", "positions_angstrom": [[5.102, 9.414, 10.51], [5.356, 6.507, 5.808], [5.59, 1.538, 9.121], [4.18, 5.397, 5.647], [1.628, 4.806, 5.575], [1.114, 8.47, 7.742], [5.299, 2.449, 10.411], [5.739, 3.695, 12.81], [8.049, 5.33, 6.02], [6.78, 2.412, 8.472], [2.793, 3.317, 15.238], [6.089, 2.103, 5.956], [2.906, 4.525, 7.871], [3.574, 2.421, 12.098], [0.042, 10.028, 5.943], [8.197, 3.54, 11.55], [3.852, 6.995, 14.225], [6.75, 5.894, 5.214], [2.865, 5.551, 9.127], [5.511, 9.179, 12.038], [1.043, 8.726, 6.15], [5.451, 8.03, 9.739], [2.514, 9.02, 5.59], [9.442, 9.755, 8.276], [0.536, 1.99, 9.402], [4.476, 9.098, 7.494], [3.509, 9.729, 10.402], [7.927, 3.803, 6.528], [1.665, 0.241, 12.068], [8.487, 1.21, 6.725], [9.248, 4.203, 10.561], [2.131, 2.217, 9.73], [0.017, 8.71, 8.9], [1.524, 3.769, 11.685], [3.513, 2.834, 5.934], [2.804, 3.18, 10.879], [0.118, 0.729, 12.14], [0.571, 7.324, 5.489], [4.574, 1.642, 6.307], [4.758, 7.742, 8.328], [5.2, 2.398, 12.033], [10.299, 1.14, 10.585], [5.925, 0.076, 9.737], [4.823, 10.114, 14.468], [0.358, 5.767, 5.928], [10.26, 3.401, 9.577], [0.932, 9.063, 10.21], [5.62, 6.753, 7.39], [9.351, 6.058, 8.454], [1.529, 5.913, 10.014], [8.528, 5.124, 9.47], [4.083, 9.208, 5.913], [3.564, 4.516, 10.242], [1.129, 5.327, 11.492], [9.804, 0.37, 7.147], [9.678, 7.4, 9.273], [4.896, 7.964, 5.189], [0.142, 5.61, 7.549], [4.504, 1.344, 7.912], [9.632, 9.96, 12.435], [1.87, 6.008, 12.721], [0.369, 1.413, 7.852], [4.37, 0.25, 5.489], [2.425, 7.275, 13.545], [9.456, 5.36, 5.193], [10.016, 5.284, 11.57], [3.315, 7.041, 8.494], [2.142, 9.448, 11.231], [5.907, 10.131, 13.288], [8.207, 6.273, 7.34], [3.06, 4.377, 6.248], [7.349, 2.369, 6.936], [6.349, 7.306, 18.053], [9.876, 5.205, 23.755], [6.379, 8.012, 23.81], [8.312, 10.213, 19.594], [1.13, 9.163, 23.38], [9.878, 10.455, 23.756], [8.127, 3.913, 23.384], [9.67, 9.61, 15.215], [1.128, 7.693, 21.989], [1.126, 5.169, 21.797], [2.877, 5.206, 23.751], [1.284, 6.496, 18.264], [9.086, 0.471, 17.89], [2.878, 1.33, 22.281], [1.95, 0.537, 15.544], [8.13, 9.162, 23.384], [6.375, 2.763, 23.811], [6.377, 1.326, 22.286], [1.127, 3.913, 23.379], [8.125, 2.442, 21.998], [6.408, 6.313, 20.074], [2.879, 6.58, 22.281], [7.85, 4.681, 19.679], [4.636, 10.419, 21.798], [4.515, 6.288, 18.141], [2.879, 8.016, 23.806], [4.633, 5.17, 21.799], [4.628, 3.913, 23.381], [2.872, 3.804, 20.052], [2.912, 6.331, 20.19], [1.086, 10.18, 19.725], [8.128, 7.692, 21.995], [5.13, 8.737, 18.778], [0.782, 9.075, 17.86], [8.127, 5.166, 21.801], [2.997, 7.609, 18.416], [9.957, 7.594, 18.403], [2.744, 2.419, 18.612], [4.63, 7.694, 21.993], [9.876, 1.327, 22.284], [2.891, 1.116, 20.196], [5.651, 2.562, 16.006], [2.785, 9.104, 19.752], [6.165, 3.713, 19.842], [8.127, 10.417, 21.801], [7.115, 3.877, 16.505], [6.377, 5.203, 23.758], [9.861, 1.135, 20.164], [7.991, 8.433, 18.527], [9.961, 9.029, 20.016], [1.126, 10.419, 21.797], [9.943, 2.388, 18.43], [9.881, 8.015, 23.807], [4.584, 10.382, 19.654], [4.631, 9.163, 23.382], [1.126, 2.442, 21.99], [1.086, 5.029, 19.688], [4.039, 3.756, 17.78], [6.456, 0.574, 19.99], [9.826, 6.319, 19.995], [6.379, 6.577, 22.285], [4.628, 2.444, 21.992], [9.877, 6.578, 22.283], [6.378, 10.453, 23.76], [2.879, 10.456, 23.75], [9.773, 3.842, 19.857], [2.876, 2.766, 23.805], [1.342, 7.548, 14.729], [4.586, 4.939, 19.69], [1.185, 1.088, 18.251], [9.878, 2.765, 23.808], [7.369, 5.5, 17.786], [1.133, 3.615, 18.173], [5.446, 6.657, 14.809], [3.705, 10.345, 16.073], [4.276, 3.648, 16.029], [4.043, 0.848, 17.881], [3.282, 8.607, 16.708], [5.963, 1.132, 12.667], [0.815, 3.026, 14.746], [5.343, 5.042, 15.646], [0.192, 4.903, 14.724], [2.519, 8.393, 12.394], [0.213, 0.075, 16.495], [6.513, 6.358, 13.479], [8.116, 3.1, 18.01], [8.047, 4.029, 14.822], [10.322, 2.19, 16.238], [0.063, 1.894, 13.272], [9.647, 6.886, 16.548], [7.293, 9.556, 13.86], [7.415, 4.624, 13.076], [6.105, 7.618, 16.079], [8.942, 9.053, 13.758], [10.352, 6.621, 14.995], [9.246, 7.302, 13.738]]}, "structure_after_r2SCAN": {"cell_angstrom": [10.5, 10.5, 29.0], "elements": "Si Si Si O O O O O Si O O O O O O O O O Si O Si O O O Si O O O O O Si O Si O O Si Si O Si Si Si O O O Si O O O Si O O Si O Si Si O O O O O O O O Si O O O Si Si O Si Si Hf O O Hf Hf O Hf O O O O O O Hf O Hf O Hf Hf O O Hf Hf O O O O Hf O O Hf O O O O Hf Hf Hf O Hf O O O O O Hf O O O O O Hf O Hf Hf O Hf O O O Hf O Hf O O O O O Hf O O O O Ge Zr Ge O O O Zr O O O Zr O O O O O O O Zr O Ge Ge O", "tags": "101000110010010110110100101010110101100011110110011011010001100101011000122122212221121222221212122211121121112211112121112121221111222221211121111111111111111111111111", "positions_angstrom": [[5.047, 9.465, 10.501], [5.356, 6.507, 5.808], [5.58, 1.554, 9.117], [4.18, 5.397, 5.647], [1.628, 4.806, 5.575], [1.114, 8.47, 7.742], [5.244, 2.5, 10.367], [5.698, 3.836, 12.71], [8.049, 5.33, 6.02], [6.78, 2.412, 8.472], [2.619, 3.551, 15.11], [6.089, 2.103, 5.956], [2.906, 4.525, 7.871], [3.56, 2.472, 12.094], [0.042, 10.028, 5.943], [8.131, 3.544, 11.512], [3.714, 7.086, 14.172], [6.75, 5.894, 5.214], [2.837, 5.561, 9.116], [5.44, 9.27, 12.036], [1.043, 8.726, 6.15], [5.393, 8.061, 9.759], [2.514, 9.02, 5.59], [9.442, 9.755, 8.276], [0.512, 2.022, 9.38], [4.476, 9.098, 7.494], [3.462, 9.825, 10.399], [7.927, 3.803, 6.528], [1.566, 0.344, 12.039], [8.487, 1.21, 6.725], [9.19, 4.197, 10.531], [2.094, 2.264, 9.747], [0.017, 8.71, 8.9], [1.491, 3.825, 11.715], [3.513, 2.834, 5.934], [2.763, 3.23, 10.895], [-0.002, 0.779, 12.071], [0.571, 7.324, 5.489], [4.574, 1.642, 6.307], [4.758, 7.742, 8.328], [5.186, 2.498, 11.991], [10.226, 1.156, 10.505], [5.913, 0.102, 9.742], [4.693, 10.295, 14.384], [0.358, 5.767, 5.928], [10.236, 3.431, 9.554], [0.912, 9.101, 10.202], [5.62, 6.753, 7.39], [9.351, 6.058, 8.454], [1.468, 5.899, 9.956], [8.488, 5.135, 9.446], [4.083, 9.208, 5.913], [3.528, 4.564, 10.261], [1.058, 5.366, 11.45], [9.804, 0.37, 7.147], [9.68, 7.399, 9.274], [4.896, 7.964, 5.189], [0.142, 5.61, 7.549], [4.504, 1.344, 7.912], [9.515, 10.005, 12.332], [1.77, 6.132, 12.631], [0.369, 1.413, 7.852], [4.37, 0.25, 5.489], [2.293, 7.37, 13.505], [9.456, 5.36, 5.193], [9.948, 5.291, 11.531], [3.315, 7.041, 8.494], [2.09, 9.554, 11.223], [5.829, 10.26, 13.257], [8.207, 6.273, 7.34], [3.06, 4.377, 6.248], [7.349, 2.369, 6.936], [6.115, 7.5, 17.924], [9.619, 5.413, 23.59], [6.122, 8.22, 23.645], [8.065, 10.414, 19.423], [0.873, 9.371, 23.214], [9.621, 10.663, 23.591], [7.87, 4.121, 23.219], [9.6, 9.67, 15.09], [0.871, 7.901, 21.824], [0.869, 5.377, 21.632], [2.62, 5.414, 23.586], [1.047, 6.722, 18.119], [8.85, 0.667, 17.721], [2.621, 1.538, 22.116], [1.727, 0.871, 15.42], [7.873, 9.37, 23.219], [6.118, 2.971, 23.646], [6.12, 1.534, 22.121], [0.87, 4.121, 23.214], [7.868, 2.65, 21.832], [6.155, 6.527, 19.912], [2.622, 6.788, 22.116], [7.616, 4.876, 19.533], [4.379, 10.627, 21.633], [4.264, 6.499, 17.968], [2.622, 8.224, 23.641], [4.376, 5.378, 21.634], [4.371, 4.121, 23.216], [2.625, 4.014, 19.894], [2.673, 6.548, 20.022], [0.84, 10.38, 19.574], [7.872, 7.9, 21.83], [4.877, 8.941, 18.61], [0.54, 9.286, 17.714], [7.87, 5.374, 21.636], [2.765, 7.838, 18.242], [9.713, 7.796, 18.237], [2.503, 2.637, 18.454], [4.373, 7.902, 21.828], [9.619, 1.535, 22.119], [2.643, 1.329, 20.033], [5.448, 2.713, 15.878], [2.544, 9.316, 19.592], [5.919, 3.934, 19.725], [7.87, 10.625, 21.636], [6.915, 4.038, 16.378], [6.12, 5.411, 23.593], [9.605, 1.337, 19.999], [7.75, 8.638, 18.367], [9.712, 9.231, 19.858], [0.869, 10.627, 21.632], [9.711, 2.599, 18.29], [9.624, 8.223, 23.642], [4.339, 10.588, 19.488], [4.374, 9.371, 23.217], [0.869, 2.65, 21.825], [0.848, 5.242, 19.523], [3.837, 3.953, 17.64], [6.207, 0.767, 19.823], [9.562, 6.524, 19.82], [6.122, 6.785, 22.12], [4.371, 2.652, 21.826], [9.62, 6.786, 22.118], [6.121, 10.661, 23.595], [2.622, 10.664, 23.584], [9.552, 4.049, 19.714], [2.619, 2.974, 23.64], [1.196, 7.591, 14.681], [4.338, 5.152, 19.532], [0.944, 1.3, 18.111], [9.621, 2.973, 23.643], [7.129, 5.682, 17.642], [0.897, 3.833, 18.009], [5.333, 6.808, 14.692], [3.49, 10.618, 15.913], [4.103, 3.837, 15.897], [3.806, 1.071, 17.731], [3.024, 8.895, 16.551], [5.967, 1.249, 12.63], [0.671, 3.11, 14.628], [5.202, 5.203, 15.538], [0.009, 4.985, 14.566], [2.435, 8.529, 12.41], [-0.014, 0.286, 16.37], [6.407, 6.495, 13.378], [7.869, 3.279, 17.917], [7.896, 4.178, 14.728], [10.076, 2.385, 16.103], [-0.112, 1.96, 13.174], [9.424, 6.977, 16.408], [7.193, 9.67, 13.866], [7.371, 4.786, 12.964], [5.929, 7.806, 15.95], [8.818, 9.118, 13.661], [10.187, 6.688, 14.888], [9.118, 7.373, 13.603]]}, "run_times": ["melt and quench of 2 cells with the learned potential PET-MAD, 64 runs (168 atoms): 2,109 to 6,136 s each on 4 vCPUs (AMD EPYC, Intel Xeon).", "r²SCAN relaxation, 128 runs (168 atoms): 109 to 1,569 s each on 16 vCPUs (AMD EPYC, Intel Xeon).", "HSE06 single point, 4 runs (168 atoms): 424 to 1,477 s each on 16 vCPUs (AMD EPYC, Intel Xeon)."]}